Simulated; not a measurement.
{"formula": "Cu2HgSiS4", "space_group": "I-42m", "property": "large polarons", "method": {"name": "r²SCAN, by Fröhlich's model and Feynman's solution of it, from the band masses, the Born charges and the vibrations at Γ", "program": "dft", "known_error": "In our tests on six simple semiconductors and halides, the electrons' coupling lay within 20% of the value that follows from measurements in five (listed by Devreese, arXiv:cond-mat/0004497) and was half of it in CuCl (whose measured phonon we took from memory), and holes, edges of d or f bands and compounds of Pb, Bi or Po weren't tested."}, "notes": ["Spin–orbit coupling is left out. Where an edge is made of the levels of Hg, other than s levels, it can change that carrier's mass severalfold, and the other values change with the mass.", "Masses are in electron masses, at the polar phonons' energy from each band edge, and α is the Fröhlich coupling. The model leaves out short-range forces, which can trap a carrier whatever its α.", "Here k is in the reciprocal vectors of the cell that is given.", "The remaining notes are on the crystal's structure and ground state.", "r²SCAN puts Cu's and Ag's filled d levels too high, so such a compound's gap is typically 0.6 to 1.1 eV too narrow, and can close."], "caution": "Some of these results are doubtful; see the notes after them.", "values": {"electron_frohlich_coupling": null, "electron_polaron_binding_meV": null, "electron_polaron_mass_m_e": null, "hole_frohlich_coupling": null, "hole_polaron_binding_meV": null, "hole_polaron_mass_m_e": null, "mean_longitudinal_polar_phonon_meV": null}, "structure": {"cell": {"a": 5.467, "c": 10.276}, "sites": [["Cu", "4d", 0, 0.5, 0.25], ["Hg", "2a", 0, 0, 0], ["Si", "2b", 0, 0, 0.5], ["S", "8i", 0.2167, 0.2167, 0.3692]], "relaxed_in": "r²SCAN", "starting_structure": "a calculated one from the Alexandria database"}, "ground_state": {"method": "r²SCAN", "program": "dft", "energy_above_hull_meV_per_atom": 0, "magnetic_order": "none"}, "notes_on_the_results": {"notes": ["A polar vibration is so soft that the coupling depends on small errors in the forces. The lowest polar one lies at 45 cm⁻¹, and its kinetic energy is 46% Hg, 39% Cu and 15% S. Adding (2.5 meV)² to the square of each vibration's energy changes the coupling by more than our limit of 8%.", "ε∞ is 8.34 and ε₀ is 13.0, and 1/ε∞ − 1/ε₀, as a mean over directions, is 0.0427. The longitudinal polar modes that screen most lie between 6 and 63 meV. One mean stands for them only roughly. Of all this, only ε∞ counts as a value.", "Electrons, at Γ: the conductivity mass is 0.18, and α uses ⟨√m⟩² = 0.18. Summed over the polar modes, α is 0.49, and with a mean phonon of 22 meV the length √(ħ/2mω) is 30.5 Å. The polaron is bound by 11.1 meV, and its mass is 0.20. None of these numbers for the electrons counts as a value, since they rest on that soft vibration.", "Holes, at Γ: the conductivity mass is 0.86, and α uses ⟨√m⟩² = 0.94, over 3 bands. Summed over the polar modes, α is 1.12, and with a mean phonon of 22 meV the length √(ħ/2mω) is 13.5 Å. The polaron is bound by 25.4 meV, and its mass is 1.1. With the band's anisotropy, the coupling is taken to add to the polaron's mass as α = 1.32 would in a round band. By direction and band, the masses run from about 0.21 to 3.8 or more, so one mass stands for them only roughly. Another valley at the zone-boundary point k = (0.5, 0.5, 0), 0.12 eV further from the gap, is left out. None of these numbers for the holes counts as a value, since they rest on that soft vibration.", "With so narrow a calculated gap, ε∞ and a light band's mass can be far off, and the polarons' values with them."]}, "run_times": {"this_property": ["r²SCAN DFPT Γ-point phonons, permittivity and Born charges with their ground state (8 atoms, 245 k-points, 980-point k-mesh for the density and further k-points of its own for the field's response): 65 s on 16 vCPUs (AMD EPYC).", "r²SCAN single point with band energies, 4 runs (8 atoms, 147 k-points): from 8 s (bands at 7 k-points) to 15 s (bands at 49 k-points) on 4 vCPUs (AMD EPYC), summing to 42 s.", "Together these used 20 vCPU-minutes."]}}